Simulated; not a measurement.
{"material": "amorphous Si₄₇N₄₃O₁₀ at 2.589 g/cm³", "nominal_atomic_percent": {"N": 43.0, "O": 10.0, "Si": 47.0}, "how_its_cells_were_made": "Learned potentials (NEPs) cooled 6 melts of about 100 atoms (starting temperature 4200 to 4600 K) at 7.4 to 32 K/ps, at the stated density. Of several coolings of each, the amorphous one of lowest energy was annealed by the learned potential PET-MAD. The amorphous ones were 4 from NEP89 and 2 from the NEP fitted to PBEsol. VASP, in r²SCAN+rVV10 without spin, then relaxed each glass's atoms at 0 K. Springs hindered gas molecules from forming while it was hot. The density is an input. So fast a quench leaves far more dangling bonds than a real film has, and the composition may really crystallise or unmix.", "cell": "Number 4 of 6. One cell's values scatter about the glass's.", "atoms_in_the_cell": {"N": 44, "O": 10, "Si": 48}, "structure": {"method": "A learned potential's quench, last relaxed in r²SCAN+rVV10 by our DFT code.", "cubic_cell_side_angstrom": 11.086, "positions_angstrom": {"N": [[7.3, 6.65, 7.98], [2.85, 3.01, 8.69], [5.54, 2.45, 1.73], [8.48, 0.13, 7.05], [3.9, 9.27, 0.2], [2.43, 7.31, 1.4], [0.25, 3.61, 8.82], [9.52, 11.08, 4.4], [5.31, 2.67, 10.05], [3.15, 0.59, 10.12], [6.84, 10.7, 4.83], [5.78, 0.18, 0.11], [2.18, 5.47, 7.73], [1.1, 6.62, 5.48], [3.81, 9.34, 8.44], [10.69, 10.9, 8.57], [0.49, 9.7, 6.02], [4.66, 7.08, 7.06], [2.91, 9.34, 2.79], [10.53, 4.68, 6.45], [6.43, 9.21, 7.17], [10.78, 3.17, 4.14], [7.79, 9.45, 2.48], [4.33, 0.34, 4.02], [4.11, 2.04, 6.23], [1.23, 4.02, 2.14], [6.42, 2.75, 7.49], [6.2, 8.69, 9.84], [8.56, 2.76, 5.68], [3.67, 6.96, 9.78], [0.42, 8.83, 3.69], [5.04, 4.96, 8.24], [3.39, 2.84, 3.41], [1.85, 5.11, 10.51], [7.77, 1.27, 2.72], [6.03, 2.62, 4.57], [1.71, 3.22, 5.97], [2.16, 0.58, 7.49], [10.95, 1.23, 6.19], [8.78, 8.84, 8.75], [7.44, 4.36, 9.68], [1.35, 0.58, 4.0], [3.33, 0.64, 1.67], [3.11, 3.0, 0.45]], "O": [[5.7, 8.61, 4.0], [4.74, 0.7, 8.33], [7.82, 2.12, 0.12], [5.4, 7.76, 1.79], [9.73, 4.97, 2.31], [4.25, 9.63, 5.79], [7.4, 4.06, 2.79], [7.61, 6.71, 3.08], [10.05, 2.35, 1.64], [6.67, 4.95, 5.98]], "Si": [[4.02, 10.94, 0.31], [6.13, 1.86, 0.22], [2.66, 2.26, 7.11], [3.84, 8.34, 1.65], [0.58, 11.04, 7.17], [8.95, 10.64, 8.67], [8.41, 5.25, 3.28], [2.42, 4.33, 3.49], [7.18, 8.32, 8.43], [2.87, 11.05, 3.17], [4.42, 2.0, 4.58], [4.45, 8.51, 9.85], [9.28, 1.08, 5.84], [0.78, 2.08, 4.98], [9.95, 4.1, 7.96], [4.74, 8.79, 7.08], [1.19, 5.13, 6.28], [0.76, 8.17, 5.25], [3.34, 10.99, 8.56], [3.74, 6.12, 8.24], [0.75, 8.28, 9.78], [6.69, 8.09, 2.8], [6.99, 10.24, 10.38], [6.71, 2.6, 2.99], [8.37, 5.66, 8.94], [9.73, 7.62, 9.52], [3.59, 2.29, 10.04], [8.84, 1.25, 1.37], [5.25, 10.09, 4.56], [3.82, 2.29, 1.83], [5.98, 5.92, 7.15], [1.77, 4.35, 8.95], [2.2, 6.78, 10.79], [6.91, 3.3, 5.93], [1.6, 3.79, 0.51], [9.62, 4.06, 5.11], [10.66, 0.44, 10.22], [10.69, 3.63, 2.5], [11.03, 9.59, 0.5], [5.48, 1.37, 7.09], [6.93, 10.75, 6.54], [1.4, 8.63, 2.21], [0.09, 10.44, 4.43], [8.73, 9.98, 1.0], [8.0, 10.81, 3.59], [5.99, 3.71, 8.9], [8.64, 3.04, 9.8], [10.92, 2.82, 10.36]]}}, "density": {"method": "It's an input.", "g_per_cm3": 2.59}, "pressure": {"method": "The static pressure at that density, in r²SCAN+rVV10 by our DFT code.", "known_error": "It was within 1.5 GPa of VASP's in 19 films. It depends on the quench, and isn't a prediction of a deposited film's stress.", "gpa": -2.7}, "thermal_conductivity": {"method": "Calculated by the harmonic theory of Allen and Feldman, in r²SCAN+rVV10 without spin, by our plane-wave PAW DFT code. That relaxed the cell's atoms again at its volume, to 0.003 eV/Å, and found its force constants by perturbation theory, at 500 eV and the k-point (¼, ¼, ¼). They were interpolated to 4×4×4 wavevectors, with the long-ranged forces of the Born charges. A mode's diffusivity sums its couplings to the others by the heat flux, and we gave that sum's delta function a Gaussian's standard deviation of 1.6 meV, which is four spacings of the lower half of the modes. The modes have Bose–Einstein statistics, and the structure is frozen at every temperature. Anharmonicity, the long free paths of sound waves, any electrons' heat and a film's interfaces are left out.", "known_error": "It failed its check, and can read far too low. For 17 films of silicon nitride, silicon and carbon at room temperature, it gave a median 0.7 of the measured value, and 0.4 to 1.0 for eight in ten. It told them apart no better than one constant does. Hydrogenated silicon came out at a third of the measured value, and a bulk diamond-like carbon at under a tenth. Three carbon films read 0.8 to 1.5 at room temperature, and 0.4 to 0.9 at 100 K.", "cautions": ["Some of these results are doubtful; see the notes after them."], "at_300_k_w_per_m_k": 1.07, "along_x_y_and_z_at_300_k_w_per_m_k": [1.08, 1.08, 1.06], "by_temperature_w_per_m_k": {"100 K": 0.424, "150 K": 0.666, "200 K": 0.845, "250 K": 0.976, "300 K": 1.07, "400 K": 1.2, "500 K": 1.27, "600 K": 1.32}, "notes_on_the_results": {"cautions": ["In this cell, halving or doubling the Gaussian changes the value at 100 K by 13%."]}}, "dielectric_response": {"method": "Perturbation theory in r²SCAN+rVV10 by our DFT code, on a shifted 2×2×2 mesh, with the ions' part from the harmonic modes at Γ. One soft mode can dominate that part in a cell.", "known_error": "These weren't checked against measurements, and defect levels in a quenched cell's gap can inflate them. In 16 cells the electronic constant was a median 7% above that of a method in VASP, and the static one 11%.", "electronic_dielectric_constant": 4.89, "static_dielectric_constant": 8.52, "mean_born_charges_e": {"N": -2.56, "O": -2.13, "Si": 2.79}}, "run_times": ["r²SCAN+rVV10 relaxation, perturbation theory with a field and Allen–Feldman sums in our DFT code (102 atoms): 763 s on 16 vCPUs (AMD EPYC)."]}